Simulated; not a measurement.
{"material": "Ir(111) on O-ended PtCoO₂(0001) (delafossite structure)", "family": "metal films on metallic oxides", "design": {"metal": "Ir(111)", "substrate": "PtCoO2(0001):O"}, "interface": "Ir(111) on O-ended PtCoO₂(0001) (delafossite structure)", "metal_structure": "fcc", "model": "A clean film on a clean face, at 0 K. It is strained to a common cell with at least six of its atoms to a layer, and never to a smaller one or a multiple of that, even where the two lattices match, so it usually meets the face at many different sites. The work of adhesion is the work to part them, or twice the metal's surface energy if that is less. The contact angle follows from it by the Young–Dupré equation.", "method": "r²SCAN+rVV10 with PAW at 450 eV, in the DFT code. The learned potential PET-MAD searched for the face's reconstruction and the film's placing, and DFT relaxed the lowest that it found, with the ceramic's lower half held and the film's outer layers rigid. There is no dipole correction. Each material's crystal and surface energy, and an insulator's band edges, were calculated once beforehand, and aren't among this design's timed runs.", "check_against_measurements": {"summary": "No measurement of wetting was found for these crystals, so the values are unchecked. On insulating oxides and halides, the same method's changes were 0.73 J/m² off, against 0.84 for predicting none.", "properties": {}}, "warnings": ["This face's ending names its highest atoms, or an ionic crystal's highest cation, which needn't make up its whole outer plane."], "caution": "Some of these results are doubtful; see the notes after them.", "work_of_adhesion_J_per_m2": 3.1, "work_to_part_J_per_m2": 3.1, "work_to_part_before_sides_relax_J_per_m2": 4.09, "work_to_part_by_PET_MAD_J_per_m2": 2.06, "given_back_as_sides_relax_J_per_m2": {"film": 0.78, "ceramic": 0.2}, "contact_angle_degrees": 86, "metal_surface_energy_J_per_m2": 2.91, "ceramic_surface_energy_mean_of_both_faces_J_per_m2": 2.87, "first_layer_above_highest_ceramic_atom_angstrom": 2.01, "first_layer_to_nearest_ceramic_atom": {"Ir–Pt": {"least_angstrom": 6.13, "mean_angstrom": 6.17, "film_atoms": 7, "film_atoms_near_the_least": 7, "near_means_within_angstrom": 0.35}, "Ir–O": {"least_angstrom": 2.03, "mean_angstrom": 2.05, "film_atoms": 7, "film_atoms_near_the_least": 7, "near_means_within_angstrom": 0.35}, "Ir–Co": {"least_angstrom": 3.35, "mean_angstrom": 3.39, "film_atoms": 7, "film_atoms_near_the_least": 7, "near_means_within_angstrom": 0.35}}, "in_the_top_angstrom_of_a_cell_of_the_bare_face": "1 O and 1 Co", "area_angstrom2": 47.9, "film_principal_strains": [0.0369, 0.0369], "angle_as_laid_between_film_shortest_in_plane_bond_and_face_shortest_repeat_degrees": 21.8, "k_mesh": [4, 4, 1], "crystals": ["PtCoO₂ is indexed in R-3m, with a = 2.811 Å, c = 17.763 Å, as DFT relaxed it. It started from the Materials Project's entry mp-19210, which PET-MAD relaxed first."], "registry": "Every atom of the first layer ends atop one O of the ceramic, within 0.18 Å sideways.", "structure_relaxed_by_PET_MAD": {"cell_angstrom": [[-7.028, 2.435, 0.0], [1.406, -7.304, 0.0], [0.0, 0.0, 29.584]], "elements": ["Pt", "Pt", "Pt", "Pt", "Pt", "Pt", "Pt", "O", "O", "O", "O", "O", "O", "O", "Co", "Co", "Co", "Co", "Co", "Co", "Co", "O", "O", "O", "O", "O", "O", "O", "Pt", "Pt", "Pt", "Pt", "Pt", "Pt", "Pt", "O", "O", "O", "O", "O", "O", "O", "Co", "Co", "Co", "Co", "Co", "Co", "Co", "O", "O", "O", "O", "O", "O", "O", "Ir", "Ir", "Ir", "Ir", "Ir", "Ir", "Ir", "Ir", "Ir", "Ir", "Ir", "Ir", "Ir", "Ir", "Ir", "Ir", "Ir", "Ir", "Ir", "Ir", "Ir", "Ir", "Ir", "Ir", "Ir", "Ir", "Ir", "Ir"], "positions_angstrom": [[-1.404, -4.064, 5.5], [-2.809, -1.63, 5.5], [-4.215, 0.805, 5.5], [-5.621, -1.63, 5.5], [0.002, -1.63, 5.5], [0.002, -6.499, 5.5], [-4.215, -4.064, 5.5], [-1.405, -4.057, 7.541], [-2.811, -1.623, 7.541], [-4.216, 0.812, 7.541], [-5.622, -1.623, 7.541], [0.001, -1.623, 7.541], [0.001, -6.492, 7.541], [-4.216, -4.057, 7.541], [-2.811, -4.869, 8.509], [-4.216, -2.434, 8.509], [-5.622, 0.0, 8.509], [0.001, -4.869, 8.509], [-1.405, -2.434, 8.509], [-2.811, 0.0, 8.509], [-5.622, -4.869, 8.509], [-2.811, -3.246, 9.483], [-4.217, -0.812, 9.483], [-5.623, 1.623, 9.483], [-0.0, -3.246, 9.483], [-1.406, -0.812, 9.483], [-1.406, -5.681, 9.483], [-5.623, -3.246, 9.483], [-2.815, -3.252, 11.485], [-4.224, -0.815, 11.485], [-5.627, 1.62, 11.488], [-0.011, -3.247, 11.485], [-1.409, -0.813, 11.485], [-1.41, -5.692, 11.486], [-5.622, -3.246, 11.486], [-2.815, -3.254, 13.482], [-4.228, -0.816, 13.482], [-5.628, 1.62, 13.496], [-0.023, -3.243, 13.485], [-1.409, -0.811, 13.482], [-1.409, -5.703, 13.486], [-5.614, -3.239, 13.486], [-1.417, -4.076, 14.446], [-2.818, -1.627, 14.445], [-4.223, 0.791, 14.459], [-5.639, -1.617, 14.446], [-0.022, -1.62, 14.459], [0.007, -6.494, 14.447], [-4.21, -4.053, 14.459], [-2.803, -4.92, 15.432], [-4.224, -2.387, 15.44], [-5.677, 0.007, 15.431], [-0.006, -4.873, 15.428], [-1.454, -2.463, 15.438], [-2.774, -0.029, 15.44], [-5.596, -4.836, 15.432], [-7.037, -2.444, 17.489], [-8.708, -0.325, 17.46], [-11.392, 0.394, 17.466], [-5.945, 0.108, 17.45], [-8.029, -4.948, 17.464], [-9.797, -2.77, 17.449], [-5.37, -4.658, 17.452], [-6.522, -3.976, 19.668], [-8.629, -2.152, 19.671], [-10.843, -0.502, 19.774], [-6.002, -1.23, 19.673], [-8.26, 0.589, 19.775], [-9.084, -5.028, 19.767], [-4.236, -5.703, 19.643], [-5.844, -5.47, 21.87], [-8.053, -3.73, 21.87], [-10.262, -1.991, 21.87], [-5.443, -2.687, 21.87], [-7.652, -0.948, 21.87], [-9.861, 0.791, 21.87], [-5.041, 0.096, 21.87], [-7.049, -2.455, 24.084], [-9.258, -0.716, 24.084], [-11.467, 1.023, 24.084], [-6.648, 0.327, 24.084], [-7.451, -5.238, 24.084], [-9.66, -3.499, 24.084], [-4.84, -4.194, 24.084]]}, "structure_relaxed_by_DFT": {"cell_angstrom": [[-7.028, 2.435, 0.0], [1.406, -7.304, 0.0], [0.0, 0.0, 29.584]], "elements": ["Pt", "Pt", "Pt", "Pt", "Pt", "Pt", "Pt", "O", "O", "O", "O", "O", "O", "O", "Co", "Co", "Co", "Co", "Co", "Co", "Co", "O", "O", "O", "O", "O", "O", "O", "Pt", "Pt", "Pt", "Pt", "Pt", "Pt", "Pt", "O", "O", "O", "O", "O", "O", "O", "Co", "Co", "Co", "Co", "Co", "Co", "Co", "O", "O", "O", "O", "O", "O", "O", "Ir", "Ir", "Ir", "Ir", "Ir", "Ir", "Ir", "Ir", "Ir", "Ir", "Ir", "Ir", "Ir", "Ir", "Ir", "Ir", "Ir", "Ir", "Ir", "Ir", "Ir", "Ir", "Ir", "Ir", "Ir", "Ir", "Ir", "Ir"], "positions_angstrom": [[-1.404, -4.064, 5.5], [-2.809, -1.63, 5.5], [-4.215, 0.805, 5.5], [-5.621, -1.63, 5.5], [0.002, -1.63, 5.5], [0.002, -6.499, 5.5], [-4.215, -4.064, 5.5], [-1.405, -4.057, 7.541], [-2.811, -1.623, 7.541], [-4.216, 0.812, 7.541], [-5.622, -1.623, 7.541], [0.001, -1.623, 7.541], [0.001, -6.492, 7.541], [-4.216, -4.057, 7.541], [-2.811, -4.869, 8.509], [-4.216, -2.434, 8.509], [-5.622, 0.0, 8.509], [0.001, -4.869, 8.509], [-1.405, -2.434, 8.509], [-2.811, 0.0, 8.509], [-5.622, -4.869, 8.509], [-2.811, -3.246, 9.483], [-4.217, -0.812, 9.483], [-5.623, 1.623, 9.483], [0.0, -3.246, 9.483], [-1.406, -0.812, 9.483], [-1.406, -5.681, 9.483], [-5.623, -3.246, 9.483], [-2.815, -3.239, 11.476], [-4.226, -0.798, 11.48], [-5.62, 1.635, 11.481], [-0.004, -3.241, 11.476], [-1.406, -0.8, 11.474], [-1.409, -5.678, 11.481], [-5.625, -3.236, 11.479], [-2.818, -3.233, 13.464], [-4.236, -0.784, 13.475], [-5.616, 1.646, 13.477], [-0.008, -3.239, 13.465], [-1.406, -0.788, 13.459], [-1.414, -5.674, 13.479], [-5.627, -3.226, 13.474], [-1.415, -4.042, 14.438], [-2.815, -1.603, 14.422], [-4.224, 0.831, 14.464], [-5.632, -1.606, 14.448], [-0.006, -1.61, 14.426], [-0.003, -6.474, 14.439], [-4.22, -4.037, 14.447], [-2.822, -4.842, 15.448], [-4.217, -2.399, 15.412], [-5.637, 0.018, 15.432], [-0.014, -4.851, 15.435], [-1.413, -2.418, 15.352], [-2.811, 0.01, 15.415], [-5.616, -4.861, 15.405], [-7.106, -2.465, 17.5], [-8.454, 0.038, 17.407], [-11.189, 0.209, 17.443], [-5.677, -0.03, 17.486], [-8.276, -4.838, 17.442], [-9.973, -2.343, 17.505], [-5.587, -4.952, 17.432], [-6.679, -4.234, 19.637], [-8.734, -2.552, 19.716], [-11.036, -0.856, 19.729], [-6.23, -1.479, 19.704], [-8.43, 0.198, 19.808], [-9.322, -5.473, 19.661], [-4.443, -5.938, 19.646], [-6.018, -5.801, 21.832], [-8.226, -4.062, 21.832], [-10.435, -2.323, 21.832], [-5.616, -3.019, 21.832], [-7.825, -1.28, 21.832], [-10.034, 0.46, 21.832], [-5.214, -0.236, 21.832], [-7.222, -2.787, 24.046], [-9.431, -1.048, 24.046], [-11.64, 0.692, 24.046], [-6.821, -0.004, 24.046], [-7.624, -5.569, 24.046], [-9.833, -3.83, 24.046], [-5.014, -4.526, 24.046]]}, "notes_on_the_results": {"known_limit": "The work to part is the strained film's, while the metal's surface energy is the unstrained one. The contact angle, the cap on the work of adhesion and any interface energy therefore mix the two, and may be biased where the strain changes the film's area by over 5%, as it does in this cell. The size of that bias wasn't calculated. There is no Hubbard U, and no spin unless the metal is a magnet, so the oxide's metal ions at the cut face may be poorly described. ", "warnings": ["The first layer's atoms have moved sideways against one another by 1.0 Å in rms, so that layer has turned or rearranged under the rest of the film, and the results are for that structure. In PET-MAD this placing takes 2.06 J/m² to part, against a median of 2.06 for all 16.", "Relaxed from where they part, the two sides would give 3.80 J/m². The work to part is less, since a side lies lower when it's relaxed as it was first made."]}, "run_times": ["search of a film's placings with PET-MAD (84 atoms): 76 s on 16 vCPUs (AMD EPYC).", "r²SCAN+rVV10 relaxation of a slab, 5 runs (28 to 84 atoms): 93 to 1,659 s each on 16 vCPUs (AMD EPYC, Intel Xeon)."]}